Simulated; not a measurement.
{"formula": "BaCrSe3", "space_group": "C222_1", "property": "magnetic ground state among collinear orders", "method": {"name": "r²SCAN+rVV10", "program": "dft", "known_error": "On metals of V to Ni other than oxides and halides in our tests, it told rightly whether a magnet has a net moment or is an antiferromagnet in 82 of 96, made strong magnets' net moments 14% too large on average, and gave moments to 13 of 22 that have no magnetic order. Its competing phases and elements may have used any of our builds. Put on one zero, their energies agreed within 0.13 meV per atom in nine of ten, but about one magnetic run in fifty ended in another state."}, "notes": ["The moments are spins alone, and a site's is that within a sphere whose radius is about 0.4 of its atom's shortest bond.", "A label such as Se2 counts that element's sites, in the structure's order.", "Plain r²SCAN's moments in the antiferromagnetic metals that we tested were about right where the measured ones are large, but 1 to 2 μB too high where those are about 2 μB or less. Plain r²SCAN also gives moments, small or large, to many metals that have no magnetic order.", "Without a U, r²SCAN+rVV10 can turn an insulating sulfide or selenide with moments into a metal, as r²SCAN did GaV₄S₈ in our tests, though most such metals had no gap in HSE06 either."], "caution": "Some of these results are doubtful; see the notes after them.", "structure": {"cell": {"a": 6.524, "b": 12.712, "c": 5.982}, "sites": [["Ba", "4b", 0, 0.1668, 0.25], ["Cr", "4a", 0.5119, 0, 0], ["Se", "4b", 0, 0.6592, 0.25], ["Se", "8c", 0.2589, 0.4129, 0.2549]], "relaxed_in": "r²SCAN+rVV10", "starting_structure": "a calculated one from the Alexandria database"}, "values": {"magnetic_order": "antiferromagnetic", "kind_of_order_is_decided_in_this_method": true, "net_moment_μB_per_formula_unit": 0.0, "site_moments_μB": {"Cr": [2.68, -2.68], "Se2": [0.06, -0.06]}, "list_of_orders": [{"order": "the ground state's order (spins opposed in all of the Cr–Cr pairs at 3.00 Å, all at 6.52 Å and half at 7.14 Å)", "energy_meV_per_magnetic_atom": -50}, {"order": "spins opposed in all of the Cr–Cr pairs at 3.00 Å, none at 6.52 Å and none at 7.14 Å", "energy_meV_per_magnetic_atom": -16.7}, {"order": "spins opposed in half of the Cr–Cr pairs at 3.00 Å, all at 6.52 Å and half at 7.14 Å", "energy_meV_per_magnetic_atom": -14.8}, {"order": "parallel spins", "energy_meV_per_magnetic_atom": 0}]}, "ground_state": {"method": "r²SCAN+rVV10", "program": "dft", "energy_above_hull_meV_per_atom": 58}, "notes_on_the_results": {"notes": ["By their coarse meshes of k-points, the list's energies can be several meV off.", "In a separate calculation of its elastic constants at 0 K, a strain lowered the structure's energy, so it came out mechanically unstable. These values are for it undistorted.", "Spins are opposed in all of the Cr–Cr pairs at 3.00 Å. The spins form alternating (112) layers, 2.7 Å apart.", "This is the lowest state found from 22 collinear starts. The list's distances and energies, per Cr, are from rougher runs with fewer k-points, on one structure close to the final one. With the two compared states relaxed and with the full k-points, this state lies 32 meV per Cr below parallel spins. The list leaves out further states, from +1.0 up."]}}